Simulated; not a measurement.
{"formula": "MgPd9Te2", "space_group": "P4/mmm", "property": "relaxed structure and formation energy", "method": {"name": "r²SCAN", "program": "dft", "known_error": "On alloys and other crystals with few anions or none in our tests, it missed measured formation enthalpies by 0.05 eV per atom and volumes by 1.5% on average. Its competing phases and elements may have used any of our builds. Put on one zero, their energies agreed within 0.13 meV per atom in nine of ten, but about one magnetic run in fifty ended in another state."}, "notes": ["A learned potential took the relaxation's first steps, and DFT finished it. No distortion of lower symmetry was looked for, except any that an order of spins or orbitals brings, so the crystal may be unstable against one.", "The values with spin–orbit coupling rest on a further run, with no atom moved. All the others leave it out.", "The hull is built from a list of measured and predicted phases of these elements, in the same method. Most of those were relaxed by a learned potential and then loosely by DFT, which in a few left the potential's cell as it was.", "In our tests the cohesive energies of 22 transition metals missed by 0.4 eV per atom on average, and a compound carries its elements' errors in proportion.", "The states at the Fermi level are averaged over about 0.1 eV.", "A label such as Pd1 counts that element's sites, in the structure's order.", "The formation energy is relative to hcp Mg, fcc Pd (ferromagnetic in r²SCAN, unlike the real metal; the moments lower that metal by about 10 meV per Pd atom) and trigonal Te.", "Our list of phases has no other structure of this formula, so none was compared."], "structure": {"cell": {"a": 4.031, "c": 11.967}, "sites": [["Mg", "1a", 0, 0, 0], ["Pd", "1c", 0.5, 0.5, 0], ["Pd", "2e", 0, 0.5, 0.5], ["Pd", "2h", 0.5, 0.5, 0.3364], ["Pd", "4i", 0, 0.5, 0.1622], ["Te", "2g", 0, 0, 0.3218]], "relaxed_in": "r²SCAN", "before_relaxation": {"source": "a calculated one from the Alexandria database", "space_group": "P4/mmm", "cell": {"a": 4.059, "c": 12.076}, "sites": [["Mg", "1a", 0, 0, 0], ["Pd", "1c", 0.5, 0.5, 0], ["Pd", "2e", 0, 0.5, 0.5], ["Pd", "2h", 0.5, 0.5, 0.3362], ["Pd", "4i", 0, 0.5, 0.1626], ["Te", "2g", 0, 0, 0.3217]]}}, "values": {"formation_energy_eV_per_atom": -0.281, "energy_above_hull_meV_per_atom": 88, "cohesive_energy_eV_per_atom": 3.88, "band_gap_eV": 0.0, "states_at_fermi_level_per_eV_per_atom": 0.68, "unenhanced_sommerfeld_coefficient_mJ_per_K2_per_mol_of_atoms": 1.61, "density_g_per_cm3": 10.57, "volume_Å3_per_atom": 16.2, "magnetic_order": "none", "formation_energy_with_spin_orbit_eV_per_atom": -0.274, "band_gap_with_spin_orbit_eV": 0.0, "states_at_fermi_level_with_spin_orbit_per_eV_per_atom": 0.66, "dimensions_of_bonding": 3, "is_polar": false, "nearest_neighbours_Å": {"Pd–Te": 2.78, "Mg–Pd": 2.8, "Pd–Pd": 2.8}, "neighbours": {"Mg": "12 Pd (8 at 2.80 and 4 at 2.85 Å) [cuboctahedron]", "Pd1": "8 Pd at 2.80 Å and 4 Mg at 2.85 Å [cuboctahedron]", "Pd2": "8 Pd (4 at 2.81 and 4 at 2.85 Å) and 4 Te at 2.93 Å", "Pd3": "8 Pd (4 at 2.81 and 4 at 2.90 Å) and 4 Te at 2.86 Å", "Pd4": "2 Te at 2.78 Å, 2 Mg at 2.80 Å and 8 Pd (2 at 2.80, 4 at 2.85 and 2 at 2.90 Å)", "Te": "12 Pd (4 at 2.78, 4 at 2.86 and 4 at 2.93 Å) [TePd₁₂ cuboctahedron]"}, "lowest_mixture_of_other_formulas": [{"formula": "MgPd5Te", "space_group": "P4/mmm", "share_of_atoms": 0.583, "formation_energy_eV_per_atom": -0.465, "structure_is_from": "OQMD"}, {"formula": "Pd5Te", "space_group": "C2/m", "share_of_atoms": 0.357, "formation_energy_eV_per_atom": -0.208, "structure_is_by_analogy": true}, {"formula": "Pd3Te2", "space_group": "R32", "share_of_atoms": 0.059, "formation_energy_eV_per_atom": -0.398, "structure_is_from": "OQMD"}], "energy_above_that_mixture_meV_per_atom": 88}, "notes_on_the_results": {"notes": ["Through their 4 Te, Pd2 and Pd3 each share edges with 12 Pd, and corners with 20 Pd (Pd–Te–Pd 116 to 177°). Through its 2 Te, Pd4 shares edges with 3 Pd, and corners with 16 Pd (Pd–Te–Pd 62 to 177°). That count leaves out Mg.", "No lower state came from starting with parallel or opposed spins."]}, "run_times": {"relaxation_and_ground_state": ["The learned potential PET-MAD, first guess at the structure, which DFT may not use (12 atoms): 12 s on 4 vCPUs (AMD EPYC).", "r²SCAN single point, 16 runs (12 atoms): from 16 s (144 k-points, light settings) to 61 s (144 k-points, spin-polarised, light settings) on 4 vCPUs (Intel Xeon), summing to 7.6 min.", "r²SCAN single point, 4 runs (24 atoms, 72 k-points, spin-polarised, light settings): 17 to 29 s each on 16 vCPUs, summing to 84 s.", "r²SCAN relaxation (12 atoms, 243 k-points, 7 steps): 15 s on 16 vCPUs (AMD EPYC).", "r²SCAN single point with band energies (12 atoms, 256 k-points, bands at 115 k-points): 15 s on 16 vCPUs (Intel Xeon).", "r²SCAN single point with density of states (12 atoms, 147 k-points, 1,176-point k-mesh for the density of states): 16 s on 16 vCPUs (Intel Xeon).", "r²SCAN+SOC single point with density of states (12 atoms, 147 k-points, 1,176-point k-mesh for the density of states): 46 s on 16 vCPUs (Intel Xeon).", "Together these used 78 vCPU-minutes."]}}